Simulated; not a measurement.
{"formula": "InCrTe2", "space_group": "R-3m", "property": "relaxed structure and formation energy", "method": {"name": "r²SCAN+rVV10", "program": "dft"}, "notes": ["A learned potential took the relaxation's first steps, and DFT finished it. No distortion of lower symmetry was looked for, except any that an order of spins or orbitals brings, so the crystal may be unstable against one.", "The values with spin–orbit coupling rest on a further run, with no atom moved and the spins started along c. All the others leave it out.", "The hull is built from a list of measured and predicted phases of these elements, in the same method. Most of those were relaxed by a learned potential and then loosely by DFT, which in a few left the potential's cell as it was.", "In our tests the cohesive energies of 22 transition metals missed by 0.4 eV per atom on average, and a compound carries its elements' errors in proportion.", "The states at the Fermi level are averaged over about 0.1 eV.", "The formation energy is relative to fcc In, antiferromagnetic bcc Cr and trigonal Te.", "r²SCAN+rVV10 can give a metal moments that are too large, or that the real one lacks, and can choose the wrong order.", "r²SCAN puts the magnetic metals Cr, Fe and Co too low in energy beside many of their compounds, so this crystal's energy above the hull may be too high."], "caution": "Some of these results are doubtful; see the notes after them.", "structure": {"cell": {"a": 4.179, "c": 21.188}, "sites": [["In", "3a", 0, 0, 0], ["Cr", "3b", 0, 0, 0.5], ["Te", "6c", 0, 0, 0.2364]], "relaxed_in": "r²SCAN+rVV10", "before_relaxation": {"source": "a calculated one from the Alexandria database", "space_group": "R-3m", "cell": {"a": 4.125, "c": 22.493}, "sites": [["In", "3a", 0, 0, 0], ["Cr", "3b", 0, 0, 0.5], ["Te", "6c", 0, 0, 0.2315]]}}, "values": {"formation_energy_eV_per_atom": -0.367, "energy_above_hull_meV_per_atom": 52, "cohesive_energy_eV_per_atom": 3.22, "band_gap_eV": 0.0, "states_at_fermi_level_per_eV_per_atom": 0.61, "unenhanced_sommerfeld_coefficient_mJ_per_K2_per_mol_of_atoms": 1.45, "density_g_per_cm3": 6.56, "volume_Å3_per_atom": 26.7, "magnetic_order": "antiferromagnetic", "kind_of_order_is_decided_in_this_method": true, "net_moment_μB_per_formula_unit": 0.0, "formation_energy_with_spin_orbit_eV_per_atom": -0.359, "band_gap_with_spin_orbit_eV": 0.0, "states_at_fermi_level_with_spin_orbit_per_eV_per_atom": 0.63, "dimensions_of_bonding": 3, "is_polar": false, "nearest_neighbours_Å": {"Cr–Te": 2.83, "In–Te": 3.17}, "neighbours": {"In": "6 Te at 3.17 Å [InTe₆ octahedron, angles 82 to 98°]", "Cr": "6 Te at 2.83 Å [CrTe₆ octahedron, angles 85 to 95°]", "Te": "3 Cr at 2.83 Å and 3 In at 3.17 Å"}, "lowest_mixture_of_other_formulas": [{"formula": "InTe", "space_group": "R3m", "share_of_atoms": 0.5, "formation_energy_eV_per_atom": -0.439, "structure_is_by_analogy": true}, {"formula": "Cr3Te4", "space_group": "C2/m", "share_of_atoms": 0.438, "formation_energy_eV_per_atom": -0.456, "structure_is_from": "the Materials Project"}, {"formula": "Cr", "share_of_atoms": 0.062}], "energy_above_that_mixture_meV_per_atom": 52}, "notes_on_the_results": {"notes": ["Through its 6 Te, In shares edges with 6 In and 6 Cr, and corners with 6 Cr. Through its 6 Te, Cr shares edges with 6 In and 6 Cr, and corners with 6 In.", "Another structure of this formula, one built by analogy with a form of TlCrTe₂, in space group P-3m1, lies 12 meV per atom above the crystal.", "Against the structure on which the magnetic orders were first compared, the lowest one's relaxation strains the crystal by up to 3.4% and shifts atoms by up to 0.05 Å."], "on_the_method": {"known_error": "On compounds with a large volume per atom in our tests, it missed measured formation enthalpies by 0.06 eV per atom and volumes by 1.7% on average. Its competing phases and elements may have used any of our builds. Put on one zero, their energies agreed within 0.13 meV per atom in nine of ten, but about one magnetic run in fifty ended in another state."}}, "run_times": {"relaxation_and_ground_state": ["The learned potential PET-OMat, first guess at the structure, which DFT may not use (4 atoms): 11 s on 4 vCPUs (AMD EPYC).", "r²SCAN+rVV10 single point, 8 runs (spin-polarised): from 7 s (4 atoms, 100 k-points) to 19 s (4 atoms, 392 k-points, light settings) on 4 vCPUs (Intel Xeon), summing to 1.8 min.", "r²SCAN+rVV10 single point, 6 runs (spin-polarised): from 8 s (8 atoms, 196 k-points, light settings) to 48 s (16 atoms, 400 k-points, light settings) on 16 vCPUs (Intel Xeon), summing to 2.1 min.", "r²SCAN+rVV10 relaxation, 3 runs (spin-polarised, 5 steps): from 9 s (8 atoms, 196 k-points) to 31 s (4 atoms, 2,048 k-points) on 16 vCPUs, summing to 54 s.", "r²SCAN+rVV10 single point with band energies (8 atoms, 1,024 k-points, bands at 111 k-points, spin-polarised): 24 s on 16 vCPUs (Intel Xeon).", "r²SCAN+rVV10 single point with density of states (8 atoms, 98 k-points, 784-point k-mesh for the density of states, spin-polarised): 16 s on 16 vCPUs (Intel Xeon).", "r²SCAN+rVV10+SOC single point with density of states (8 atoms, 98 k-points, 784-point k-mesh for the density of states): 18 s on 16 vCPUs (AMD EPYC).", "Together these used 71 vCPU-minutes."]}}